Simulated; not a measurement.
{"formula": "K2PdICl3", "space_group": "Amm2", "property": "orbital make-up of the electronic states", "method": {"name": "r²SCAN+rVV10, with Löwdin's projections of the states", "program": "our DFT code", "known_error": "In our tests on 61 crystals, our DFT code and VASP agreed within 0.05 eV on a centre and 1 point on a share nine times in ten, but another choice of orbitals often changes a share by 10 to 60% of itself, and typically moves a centre by 0.1 eV, or by 0.3 for an early metal's d and 0.7 for a metal's p."}, "notes": ["Our DFT code projects the states on free atoms' orbitals, made orthogonal by Löwdin's method, and our own script averages over energy, so counts and shares are approximate.", "A shell's centre is the mean energy of the middle 80% of its filled states, over all its element's atoms, and its marks are the means around their 10% and 90% points. Its count includes its share of the bonds, so a formally empty shell has one too.", "Energies are from the valence-band top, and states are counted down to −12 eV, or −17 for K 3p, I 5p and Cl 3p. A shell may have gaps between its marks, so its centre is a mean and needn't be a level. Weight in a distant band can pull a mark far out, and the centre too.", "The shares of the highest filled and the lowest empty state are means over any states that are degenerate with them. Those within 0.3 eV can differ, since a flatter band nearby can outweigh that state.", "The rest of the states lies in shells that aren't named, such as most elements' outer s, or in no orbital, as between the atoms. Most metals' empty p shells aren't projected on, so their neighbours' counts and shares take in part of that weight.", "These states are calculated without spin–orbit coupling, which would split I 5p."], "caution": "The crystal's structure or ground state is in some doubt; see the notes after the results.", "structure": {"cell": {"a": 4.161, "b": 10.949, "c": 9.302}, "sites": [["K", "4d", 0, 0.2237, 0], ["Pd", "2b", 0.5, 0, 0.2574], ["I", "2b", 0.5, 0, 0.5356], ["Cl", "2b", 0.5, 0, 0.0016], ["Cl", "4e", 0.5, 0.2115, 0.2557]], "relaxed_in": "r²SCAN+rVV10", "starting_structure": "a calculated one, made by putting other elements into a structure from the Materials Project or the Crystallography Open Database and relaxing it with the learned potential PET-OMat"}, "values": {"filled_shells": {"K 3p": {"electrons_per_atom": 6.0, "centre_eV": -12.84, "lower_mark_eV": -12.9, "upper_mark_eV": -12.8}, "Pd 4d": {"electrons_per_atom": 8.9, "centre_eV": -2.07, "lower_mark_eV": -4.6, "upper_mark_eV": -0.8}, "I 5p": {"electrons_per_atom": 5.3, "centre_eV": -1.64, "lower_mark_eV": -3.7, "upper_mark_eV": -0.4}, "Cl 3p": {"electrons_per_atom": 5.6, "centre_eV": -3.04, "lower_mark_eV": -4.6, "upper_mark_eV": -1.4}}, "shares_within_0.3_eV_of_the_valence_band_top_percent": {"I 5p": 72, "Pd 4d": 22, "Cl 3p": 4, "the rest": 1}, "shares_within_0.3_eV_of_the_conduction_band_bottom_percent": {"Pd 4d": 45, "Cl 3p": 31, "I 5p": 17, "the rest": 7}, "shares_of_the_highest_filled_state_percent": {"I 5p": 77, "Pd 4d": 19, "Cl 3p": 4, "the rest": 1}, "shares_of_the_lowest_empty_state_percent": {"Pd 4d": 46, "Cl 3p": 29, "I 5p": 16, "the rest": 9}}, "ground_state": {"method": "r²SCAN+rVV10", "program": "our DFT code", "energy_above_hull_meV_per_atom": 35, "magnetic_order": "none"}, "notes_on_the_results": {"notes": ["The highest energy at which K 3p holds most of the states is −12.68 eV, and the next band begins 0.60 eV above that.", "The remaining notes are on the crystal's structure and ground state.", "In our tests on compounds of Rh, Ir, Pd, Pt or Au with oxygen or a halogen, so narrow a gap in r²SCAN+rVV10 was typically 45 to 65% narrower than HSE06's, which may itself be too wide."]}, "run_times": {"this_property": ["Our DFT code, r²SCAN+rVV10 single point with density of states (7 atoms, 112 k-points, 832-point k-mesh for the density of states): 23 s on 16 vCPUs (Intel Xeon)."]}}